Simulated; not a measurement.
{"formula": "ZrSi2O6", "space_group": "C2/c", "property": "phonon spectrum", "method": {"name": "harmonic phonons by finite displacements in r²SCAN", "program": "The DFT code for the forces and phonopy 4.13 for the interpolation, with our own scripts for the force constants and sums", "known_error": "In our tests of r²SCAN on insulators without moments, the highest optical frequency at Γ, without any longitudinal shift, was typically 1.3% from the measured one (91 crystals) and the entropy at 298 K 1.2% (62), with nine in ten within about 6 and 4%, but one soft polar mode was 30% too low."}, "notes": ["The force constants are from frozen waves at 6 distinct wavevectors, on a superlattice that is at least 10 Å across.", "The LO–TO splitting is from Born charges and ε∞ found by perturbation theory with r²SCAN.", "The optical frequencies at Γ are without the shift of the longitudinal modes.", "The sums over the modes are given whether or not the crystal survives to each temperature, and leave out anharmonicity and thermal expansion.", "An instability between the calculated wavevectors could be missed, as could a weak one to a uniform strain.", "The Debye temperature is that of a Debye spectrum with the same mean frequency, and can lie far from the usual one, which rests on the sound waves.", "The dispersion's lines are in the reciprocal axes of the conventional cell, and run from Γ up to the wave that doubles the primitive cell. A point with * is interpolated, which is least sure for the lowest branches, and can make a real mode imaginary. At ζ = 0 the longitudinal modes have their shift for that direction.", "Wavevectors q are in the reciprocal axes of the conventional cell.", "The remaining notes are on the crystal's structure and ground state.", "The gap in r²SCAN is typically 20 to 30% too narrow, by our tests."], "values": {"has_imaginary_modes": false, "highest_frequency_cm-1": 1187, "optical_frequencies_at_gamma_cm-1": [96, 110, 116, 141, 157, 169, 176, 190, 214, 215, 229, 245, 262, 276, 292, 295, 330, 338, 349, 357, 365, 373, 374, 384, 384, 448, 453, 454, 487, 508, 532, 584, 585, 589, 591, 648, 689, 803, 806, 820, 824, 840, 891, 941, 990, 995, 1038, 1060, 1064, 1105, 1110], "highest_longitudinal_frequency_at_gamma_cm-1": 1187, "frequencies_at_zone_boundary_cm-1": {"q = (1/2, 1/2, 1/2)": [53, 100, 107, 129, 132, 155, 167, 173, 195, 198, 221, 224, 239, 258, 271, 282, 286, 292, 304, 310, 325, 326, 350, 365, 365, 377, 417, 428, 443, 443, 496, 497, 510, 537, 560, 581, 582, 589, 706, 709, 729, 733, 822, 823, 872, 880, 952, 955, 1011, 1036, 1119, 1120, 1139, 1145], "q = (1, 0, 0)": [59, 71, 116, 117, 119, 133, 144, 149, 159, 201, 205, 214, 229, 250, 277, 280, 286, 286, 322, 336, 339, 351, 359, 372, 383, 388, 394, 395, 435, 437, 475, 478, 517, 535, 544, 558, 564, 616, 685, 695, 800, 806, 818, 834, 842, 939, 967, 990, 995, 1060, 1063, 1103, 1125, 1135], "q = (1/2, 1/2, 0)": [65, 73, 92, 105, 110, 128, 129, 158, 169, 179, 179, 210, 238, 253, 265, 271, 278, 292, 300, 319, 349, 353, 365, 371, 375, 380, 382, 400, 430, 460, 462, 481, 528, 544, 545, 572, 579, 616, 669, 694, 797, 807, 824, 834, 890, 890, 940, 981, 1043, 1060, 1063, 1081, 1111, 1151], "q = (0, 0, 1/2)": [93, 93, 103, 103, 134, 134, 164, 164, 179, 179, 229, 229, 241, 241, 268, 268, 299, 299, 306, 306, 315, 315, 340, 340, 386, 386, 413, 413, 452, 452, 487, 487, 522, 522, 581, 581, 598, 598, 713, 713, 723, 723, 839, 839, 867, 867, 956, 956, 1005, 1005, 1114, 1114, 1151, 1151], "q = (1, 0, 1/2)": [108, 108, 129, 129, 140, 140, 172, 172, 201, 201, 228, 228, 266, 266, 278, 278, 288, 288, 304, 304, 328, 328, 369, 369, 372, 372, 423, 423, 436, 436, 500, 500, 538, 538, 549, 549, 577, 577, 696, 696, 737, 737, 836, 836, 869, 869, 952, 952, 1040, 1040, 1125, 1125, 1134, 1134]}, "dispersion_cm-1": {"(ζ, 0, 0)": {"ζ = 0": [0, 0, 0, 96, 111, 116, 141, 157, 169, 176, 191, 214, 215, 230, 245, 262, 292, 295, 318, 330, 338, 349, 365, 372, 374, 384, 384, 385, 448, 453, 454, 487, 508, 532, 584, 585, 589, 596, 669, 689, 803, 806, 820, 840, 891, 941, 941, 995, 1038, 1060, 1064, 1071, 1105, 1110], "ζ = 1/2*": [56, 68, 99, 102, 105, 122, 131, 152, 179, 179, 183, 219, 220, 246, 263, 264, 283, 302, 321, 328, 345, 351, 361, 372, 376, 381, 387, 396, 430, 457, 462, 485, 514, 530, 564, 576, 577, 599, 679, 694, 796, 808, 824, 834, 868, 935, 952, 1000, 1009, 1060, 1063, 1103, 1109, 1120], "ζ = 1": [59, 71, 116, 117, 119, 133, 144, 149, 159, 201, 205, 214, 229, 250, 277, 280, 286, 286, 322, 336, 339, 351, 359, 372, 383, 388, 394, 395, 435, 437, 475, 478, 517, 535, 544, 558, 564, 616, 685, 695, 800, 806, 818, 834, 842, 939, 967, 990, 995, 1060, 1063, 1103, 1125, 1135]}, "(0, ζ, 0)": {"ζ = 0": [0, 0, 0, 96, 110, 116, 141, 157, 176, 178, 190, 214, 215, 229, 248, 262, 276, 292, 296, 330, 338, 349, 357, 365, 373, 380, 384, 429, 448, 453, 469, 487, 510, 532, 584, 589, 591, 632, 648, 689, 803, 806, 821, 824, 840, 891, 941, 990, 1038, 1060, 1064, 1070, 1110, 1187], "ζ = 1/2*": [42, 84, 98, 109, 125, 126, 136, 149, 167, 173, 192, 221, 229, 230, 266, 276, 281, 290, 298, 323, 337, 357, 368, 368, 372, 376, 390, 413, 439, 447, 466, 484, 528, 529, 555, 570, 578, 624, 671, 694, 803, 805, 820, 829, 838, 922, 944, 987, 1025, 1060, 1063, 1086, 1108, 1170], "ζ = 1": [59, 71, 116, 117, 119, 133, 144, 149, 159, 201, 205, 214, 229, 250, 277, 280, 286, 286, 322, 336, 339, 351, 359, 372, 383, 388, 394, 395, 435, 437, 475, 478, 517, 535, 544, 558, 564, 616, 685, 695, 800, 806, 818, 834, 842, 939, 967, 990, 995, 1060, 1063, 1103, 1125, 1135]}, "(0, 0, ζ)": {"ζ = 0": [0, 0, 0, 96, 110, 116, 141, 157, 169, 176, 193, 214, 215, 236, 245, 262, 279, 292, 295, 330, 338, 349, 358, 365, 373, 374, 384, 384, 453, 454, 487, 508, 532, 557, 584, 585, 589, 601, 648, 689, 803, 806, 820, 840, 848, 891, 941, 990, 995, 1038, 1064, 1105, 1110, 1168], "ζ = 1/4*": [49, 59, 88, 110, 126, 150, 158, 178, 182, 183, 193, 202, 222, 250, 255, 264, 274, 279, 295, 315, 330, 345, 354, 358, 371, 380, 395, 409, 427, 477, 479, 511, 521, 541, 578, 586, 588, 604, 662, 692, 766, 782, 832, 845, 847, 886, 947, 973, 996, 1025, 1087, 1115, 1122, 1166], "ζ = 1/2": [93, 93, 103, 103, 134, 134, 164, 164, 179, 179, 229, 229, 241, 241, 268, 268, 299, 299, 306, 306, 315, 315, 340, 340, 386, 386, 413, 413, 452, 452, 487, 487, 522, 522, 581, 581, 598, 598, 713, 713, 723, 723, 839, 839, 867, 867, 956, 956, 1005, 1005, 1114, 1114, 1151, 1151]}}, "density_of_states": {"bin_width_cm-1": 100, "percent_of_modes": [4, 15, 15, 16, 9, 11, 4, 4, 7, 5, 5, 6]}, "mean_frequency_cm-1": 499, "mean_frequency_by_element_cm-1": {"Zr": 236, "Si": 591, "O": 512}, "debye_temperature_of_the_mean_frequency_K": 958, "widest_gap_cm-1": 16, "branch_groups": [{"branches": 38, "range_cm-1": [0, 632], "kinetic_energy_percent": {"O": 68, "Si": 17, "Zr": 16}}, {"branches": 4, "range_cm-1": [648, 808], "kinetic_energy_percent": {"Si": 54, "O": 44}}, {"branches": 12, "range_cm-1": [817, 1187], "kinetic_energy_percent": {"O": 71, "Si": 29}}], "zero_point_energy_meV_per_atom": 92.8, "vibrational_free_energy_meV_per_atom": {"50 K": 93, "100 K": 92, "200 K": 85, "298 K": 73, "600 K": 4, "1000 K": -138}, "vibrational_entropy_J_per_K_mol_atoms": {"50 K": 0.8, "100 K": 3.2, "200 K": 9.3, "298 K": 14.8, "600 K": 28.1, "1000 K": 39.7}, "isochoric_heat_capacity_J_per_K_mol_atoms": {"50 K": 1.9, "100 K": 5.7, "200 K": 12.0, "298 K": 16.0, "600 K": 21.5, "1000 K": 23.6}, "isochoric_specific_heat_at_298_K_J_per_g_K": 0.591, "mean_on_site_force_constant_N_per_m": {"Zr": 421, "Si": 736, "O": 340}, "rms_displacement_along_one_axis_at_298_K_Å": {"Zr": 0.065, "Si": 0.07, "O": 0.091}, "rms_displacement_along_one_axis_at_0_K_Å": {"Zr": 0.033, "Si": 0.041, "O": 0.057}, "rms_displacement_by_axis_at_298_K_Å": {"Zr": {"a": 0.064, "b": 0.064, "c": 0.069}, "Si": {"a": 0.066, "b": 0.078, "c": 0.066}, "O": {"a": 0.084, "b": 0.099, "c": 0.09}}}, "structure": {"cell": {"a": 9.901, "b": 9.202, "c": 5.373, "beta": 109.2}, "sites": [["Zr", "4e", 0, 0.1175, 0.25], ["Si", "8f", 0.2011, 0.4208, 0.2432], ["O", "8f", 0.1228, 0.0643, 0.6418], ["O", "8f", 0.1447, 0.2553, 0.2124], ["O", "8f", 0.1442, 0.4998, 0.9595]], "relaxed_in": "r²SCAN", "starting_structure": "a calculated one from the Alexandria database"}, "ground_state": {"method": "r²SCAN", "program": "dft", "energy_above_hull_meV_per_atom": 58, "magnetic_order": "none"}, "notes_on_the_results": {"notes": ["The zone's boundary is listed only where a wave doubles the cell. The softest mode there has 46% of its kinetic energy on Zr, 41% on O and 13% on Si. O moves furthest."]}, "run_times": {"this_property": ["r²SCAN single point, 29 runs (18 atoms, 64 k-points): 17 to 41 s each on 4 vCPUs (AMD EPYC), summing to 12 min.", "r²SCAN single point, 96 runs (36 atoms, 32 k-points): 11 to 20 s each on 16 vCPUs (AMD EPYC), summing to 24 min.", "r²SCAN DFPT permittivity and Born charges with their ground state (18 atoms, 45 k-points, further k-points of its own for the field's response): 13 s on 4 vCPUs (AMD EPYC 9R45).", "phonopy, phonon spectrum and thermal properties from given force constants (18 atoms): 5 s on 4 vCPUs (AMD EPYC).", "phonopy, phonon density of states from given force constants (18 atoms): 3 s on 4 vCPUs (AMD EPYC).", "phonopy, phonon dispersion from given force constants (18 atoms): 2 s on 4 vCPUs (AMD EPYC).", "Together these used 7.3 vCPU-hours."]}}